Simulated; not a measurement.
{"formula": "Y4PtZn", "space_group": "F-43m", "property": "relaxed structure and formation energy", "method": {"name": "r²SCAN", "program": "dft", "known_error": "On alloys and other crystals with few anions or none in our tests, it missed measured formation enthalpies by 0.05 eV per atom and volumes by 1.5% on average. Its competing phases and elements may have used any of our builds. Put on one zero, their energies agreed within 0.13 meV per atom in nine of ten, but about one magnetic run in fifty ended in another state."}, "notes": ["A learned potential took the relaxation's first steps, and DFT finished it. No distortion of lower symmetry was looked for, except any that an order of spins or orbitals brings, so the crystal may be unstable against one.", "The values with spin–orbit coupling rest on a further run, with no atom moved. All the others leave it out.", "The hull is built from a list of measured and predicted phases of these elements, in the same method. Most of those were relaxed by a learned potential and then loosely by DFT, which in a few left the potential's cell as it was.", "In our tests the cohesive energies of 22 transition metals missed by 0.4 eV per atom on average, and a compound carries its elements' errors in proportion.", "The states at the Fermi level are averaged over about 0.1 eV.", "A label such as Y1 counts that element's sites, in the structure's order.", "The formation energy is relative to hcp Y (ferromagnetic in r²SCAN, unlike the real metal; the moments lower that metal by about 40 meV per Y atom), fcc Pt and hcp Zn.", "Our list of phases has no other structure of this formula, so none was compared."], "values": {"formation_energy_eV_per_atom": -0.609, "energy_above_hull_meV_per_atom": 26, "cohesive_energy_eV_per_atom": 4.55, "band_gap_eV": 0.0, "states_at_fermi_level_per_eV_per_atom": 0.8, "unenhanced_sommerfeld_coefficient_mJ_per_K2_per_mol_of_atoms": 1.88, "density_g_per_cm3": 6.62, "volume_Å3_per_atom": 25.77, "magnetic_order": "none", "formation_energy_with_spin_orbit_eV_per_atom": -0.606, "band_gap_with_spin_orbit_eV": 0.0, "states_at_fermi_level_with_spin_orbit_per_eV_per_atom": 0.78, "dimensions_of_bonding": 3, "is_polar": false, "nearest_neighbours_Å": {"Y–Pt": 2.83, "Zn–Zn": 3.03, "Y–Zn": 3.25}, "neighbours": {"Y1": "3 Pt at 2.88 Å, 3 Zn at 3.25 Å and 6 Y (3 at 3.47 and 3 at 3.54 Å) [distorted icosahedron]", "Y2": "2 Zn at 3.27 Å, 2 Pt at 3.47 Å and 10 Y (2 at 3.47, 4 at 3.56 and 4 at 3.58 Å)", "Y3": "2 Pt at 2.83 Å (154° apart), 2 Zn at 3.45 Å and 10 Y (2 at 3.54, 4 at 3.58 and 4 at 3.66 Å)", "Pt": "9 Y (3 at 2.83, 3 at 2.88 and 3 at 3.47 Å)", "Zn": "3 Zn at 3.03 Å and 9 Y (3 at 3.25, 3 at 3.27 and 3 at 3.45 Å) [icosahedron]"}, "lowest_mixture_of_other_formulas": [{"formula": "Y2Pt", "space_group": "Pnma", "share_of_atoms": 0.5, "formation_energy_eV_per_atom": -0.998, "structure_is_from": "the Materials Project"}, {"formula": "Y2Zn", "space_group": "Pnma", "share_of_atoms": 0.5, "formation_energy_eV_per_atom": -0.273, "structure_is_from": "OQMD"}], "energy_above_that_mixture_meV_per_atom": 26}, "structure": {"cell": {"a": 13.526}, "sites": [["Y", "16e", 0.1069, 0.1069, 0.1069], ["Y", "24f", 0.3141, 0, 0], ["Y", "24g", 0.5585, 0.25, 0.25], ["Pt", "16e", 0.8943, 0.8943, 0.8943], ["Zn", "16e", 0.3293, 0.3293, 0.3293]], "relaxed_in": "r²SCAN", "before_relaxation": {"source": "a calculated one from the Alexandria database", "space_group": "F-43m", "cell": {"a": 13.557}, "sites": [["Y", "16e", 0.1084, 0.1084, 0.1084], ["Y", "24f", 0.3144, 0, 0], ["Y", "24g", 0.559, 0.25, 0.25], ["Pt", "16e", 0.8951, 0.8951, 0.8951], ["Zn", "16e", 0.3317, 0.3317, 0.3317]]}}, "notes_on_the_results": {"notes": ["The relaxed crystal is itself among the listed phases, one from Alexandria.", "No lower state came from starting with parallel or opposed spins."]}, "run_times": {"relaxation_and_ground_state": ["The learned potential PET-MAD, first guess at the structure, which DFT may not use (24 atoms): 12 s on 4 vCPUs (Intel Xeon).", "r²SCAN single point, 12 runs: from 23 s (24 atoms, 4×4×4 k-mesh, light settings) to 11 min (48 atoms, 32 k-points, spin-polarised, light settings) on 4 vCPUs, summing to 26 min.", "r²SCAN relaxation (24 atoms, 4×4×4 k-mesh, 5 steps): 95 s on 4 vCPUs (Intel Xeon Platinum 8488C).", "r²SCAN single point with band energies (24 atoms, 4×4×4 k-mesh, bands at 32 k-points): 81 s on 4 vCPUs (Intel Xeon 6975P-C).", "r²SCAN single point with density of states (24 atoms, 3×3×3 k-mesh, 6×6×6 k-mesh for the density of states): 2.0 min on 4 vCPUs (Intel Xeon Platinum 8124M).", "r²SCAN+SOC single point with density of states (24 atoms, 3×3×3 k-mesh, 6×6×6 k-mesh for the density of states): 3.9 min on 16 vCPUs (Intel Xeon 6975P-C).", "Together these used 3.1 vCPU-hours."]}}